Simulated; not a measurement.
{"material": "Fd-3m C(100) on Fm-3m Pd(100)", "what": "A dielectric film's permittivity, and the inverse capacitance of its ideal interface, calculated in r²SCAN+rVV10", "check_against_measurements": "The interface capacitance from this method failed its check against measurements, so it is only an ideal, abrupt interface's and shouldn't be taken for a real device's. On six measured capacitors it did worse than guessing, being about 60 m²/F too low for two of amorphous Al₂O₃, for which sapphire stood in, and from 7 too low to 9 too high for the others. The permittivities were far better than guessing, but also missed the bars that were set beforehand: the static one through a few crystals with soft modes, and the electronic one narrowly.", "cell": {"method": "Both lattices are from r²SCAN+rVV10 in VASP, and the electrode is strained to fit the film. This is the pair's smallest fit, whose faces needn't be those that would grow. The learned potential PET-MAD, with D3's dispersion, relaxed 32 placings and chose the endings and how the two lie. r²SCAN+rVV10 in our DFT code then relaxed the stack to 0.01 eV/Å, within any symmetry that it nearly had, and with the electrode's last 3 Å held where that potential left it. The DFT runs have no spin. It wasn't searched for unstable modes, and nothing tests whether the two would react.", "film": {"bulk_lattice_lengths_A": [3.559, 3.559, 3.559], "atoms": 130, "thickness_between_outer_atoms_A": 21.5, "plane_at_the_interface_before_relaxing": "5 C"}, "electrode": {"bulk_lattice_lengths_A": [3.897, 3.897, 3.897], "atoms": 20, "thickness_between_outer_atoms_A": 7.8, "plane_at_the_interface_before_relaxing": "4 Pd", "strain_in_the_plane": "+2.1% and +2.1%"}, "shortest_distance_across": "2.00 Å, from the electrode's Pd to the film's C"}, "warnings": ["Hydrogen closes the film's outer face."], "definitions": "The permittivity is along the film's normal. For a film of thickness t, 1/C per area is t/(ε ε₀) plus this one interface's inverse capacitance, and a capacitor's other interface adds its own. t counts from where the film would begin if all its atoms had the density of its middle, and each Å by which that plane is moved into the film adds 11.29/ε m²/F. A negative value only means that the film acts thinner than t. The added oxide thickness is the same quantity in Å of SiO₂. The electrode's imperfect screening is included. A small part of that, the Fermi level's rise within its bands, was worked out from its levels outside the program. Here t counts from 1.05 Å above the electrode's highest atom. Our DFT code's own output counts t from the input's dielectric_boundary, midway between the two sides, and lacks that small part, so it prints another value.", "with_relaxed_ions": {"method": "r²SCAN+rVV10, on 5×5 k-points with 0.15 eV of Gaussian smearing. A charged sheet over the film draws in 3×10¹² electrons per cm², and the values come from a straight line through the potential's change in the film. The ions relax in its field, at 0 K, with the film free along its normal and in shear but clamped in its plane. Constant forces cancel those that the first relaxation left.", "program": "Our DFT code (PAW, 500 eV)", "known_error": "The permittivity was a median of 4% from measurements at room temperature, on 39 crystals, but four of the five measured above 30 came out 18 to 110% too high. The inverse capacitance failed its check, and in trials on about 40 stacks a thicker film, a tighter relaxation or an electrode's finer k-mesh moved it by up to 0.8 m²/F, but for one that then fell into another structure.", "errors_from_the_lines_bend_and_any_leak_alone": {"permittivity": 0.04, "inverse_capacitance_m2_per_F": 0.2}, "static_permittivity": 5.82, "inverse_interface_capacitance_m2_per_F": -2.0, "added_oxide_thickness_A": -0.7}, "with_frozen_ions": {"method": "r²SCAN+rVV10, on 5×5 k-points with 0.15 eV of Gaussian smearing. A charged sheet over the film draws in 3×10¹² electrons per cm², and the values come from a straight line through the potential's change in the film. The ions are frozen.", "program": "Our DFT code (PAW, 500 eV)", "known_error": "The permittivity was 5% too high on average, against 36 measured crystals. This inverse capacitance wasn't compared with measurements. A k-mesh twice as fine moved it by up to 0.3 m²/F on ten electrodes. VASP repeated it within 0.5 on five of the six stacks that had a value in both codes.", "errors_from_the_lines_bend_and_any_leak_alone": {"permittivity": 0.04, "inverse_capacitance_m2_per_F": 0.2}, "electronic_permittivity": 5.82, "inverse_interface_capacitance_m2_per_F": -1.8, "added_oxide_thickness_A": -0.6}, "bulk_crystal": {"method": "The dielectric response of the film's bulk crystal in r²SCAN+rVV10, along the film's normal, at 0 K and in a fixed cell", "program": "our DFT code", "known_error": "Against measurements, the electronic value was 5% too high on average (41 crystals). The static one was a median of 5% off (43), but up to 60% too high where a mode is soft, and over three times too high in rutile.", "pressure_at_this_lattice_GPa": -0.5, "static_permittivity": 5.79, "electronic_permittivity": 5.79}, "structure": {"about": "As relaxed above. The first 130 atoms are the film's.", "cell_in_the_plane_A": [[2.516, 5.033], [-5.033, 2.516]], "symbols": "C C C C C C C C C C C C C C C C C C C C C C C C H H C C C C C C C C C C C C C C C C C C C C C C C C H H C C C C C C C C C C C C C C C C C C C C C C C C H H C C C C C C C C C C C C C C C C C C C C C C C C H H C C C C C C C C C C C C C C C C C C C C C C C C H H Pd Pd Pd Pd Pd Pd Pd Pd Pd Pd Pd Pd Pd Pd Pd Pd Pd Pd Pd Pd", "positions_A": "-2.67 3.78 35.72; -2.52 2.52 34.88; -1.27 2.52 33.98; -1.27 3.78 33.09; -2.53 3.78 32.20; -2.53 2.52 31.31; -1.27 2.52 30.42; -1.27 3.78 29.53; -2.53 3.78 28.64; -2.53 2.52 27.75; -1.27 2.52 26.86; -1.27 3.78 25.98; -2.53 3.78 25.09; -2.53 2.52 24.20; -1.27 2.52 23.31; -1.27 3.78 22.42; -2.53 3.78 21.53; -2.53 2.52 20.64; -1.27 2.52 19.75; -1.28 3.78 18.87; -2.53 3.81 17.96; -2.52 2.58 17.11; -1.27 2.52 16.23; -0.89 3.77 15.41; -3.66 3.78 36.00; -2.29 3.78 36.75; -2.67 6.30 35.72; -2.52 5.04 34.88; -1.27 5.04 33.98; -1.27 6.30 33.09; -2.53 6.30 32.20; -2.53 5.04 31.31; -1.27 5.04 30.42; -1.27 6.30 29.53; -2.53 6.30 28.64; -2.53 5.04 27.75; -1.27 5.04 26.86; -1.27 6.30 25.98; -2.53 6.30 25.09; -2.53 5.04 24.20; -1.27 5.04 23.31; -1.27 6.30 22.42; -2.53 6.30 21.53; -2.53 5.04 20.64; -1.27 5.04 19.75; -1.28 6.31 18.86; -2.53 6.30 17.93; -2.52 5.07 17.00; -1.18 5.05 16.19; -0.76 6.29 15.37; 1.37 3.78 35.99; -2.29 6.30 36.75; -0.16 1.26 35.72; -5.04 2.52 34.88; -3.78 2.52 33.98; -3.79 3.78 33.09; -0.01 1.26 32.20; -0.01 0.01 31.31; -3.79 2.52 30.42; -3.79 3.78 29.53; -0.01 1.26 28.64; -0.01 0.01 27.75; -3.79 2.52 26.86; -3.79 3.78 25.98; -0.01 1.26 25.09; -0.01 0.00 24.20; -3.79 2.52 23.31; -3.79 3.78 22.42; -0.01 1.26 21.53; -0.01 0.01 20.64; -3.79 2.52 19.75; -3.79 3.78 18.85; -0.01 1.23 17.96; -2.54 7.53 17.00; -3.74 2.54 16.11; -3.79 3.78 15.25; -1.15 1.26 35.99; 0.23 1.26 36.75; -0.16 3.78 35.72; 0.00 2.52 34.88; -3.78 5.04 33.98; 1.24 3.78 33.09; -0.01 3.78 32.20; -0.01 2.52 31.31; -3.79 5.04 30.42; 1.24 3.78 29.53; -0.01 3.78 28.64; -0.01 2.52 27.75; 1.24 2.52 26.86; 1.24 3.78 25.98; -0.01 3.78 25.09; -0.01 2.52 24.20; 1.24 2.52 23.31; 1.24 3.78 22.42; -0.01 3.78 21.53; -0.01 2.53 20.64; 1.25 2.52 19.75; 1.25 3.77 18.86; -0.01 3.76 18.00; -0.02 2.46 17.11; 1.20 2.51 16.11; 0.73 3.78 15.37; -1.15 3.78 35.99; 0.23 3.78 36.75; -0.16 6.30 35.72; 0.00 5.04 34.88; 1.25 5.04 33.98; -1.27 1.26 33.09; -2.53 1.26 32.20; -0.01 5.04 31.31; 1.24 5.04 30.42; -1.27 1.26 29.53; -0.01 6.30 28.64; -0.01 5.04 27.75; 1.24 5.04 26.86; -1.27 1.26 25.98; -0.01 6.30 25.09; -0.01 5.04 24.20; 1.24 5.04 23.31; -1.27 1.26 22.42; -0.01 6.29 21.53; -0.01 5.04 20.64; 1.25 5.03 19.75; -1.27 1.26 18.87; -2.53 1.28 18.00; -0.01 5.04 17.18; 1.15 5.03 16.19; -1.65 1.27 15.41; -1.15 6.30 36.00; -2.29 1.26 36.75; -2.52 3.15 6.00; -0.63 3.78 7.86; -2.52 3.15 9.71; -0.67 3.74 11.63; -2.33 3.52 13.81; -1.26 5.66 6.00; -1.89 1.26 7.86; -1.26 5.67 9.74; -1.86 1.30 11.63; -1.22 5.88 13.47; 0.00 1.89 6.00; -3.15 5.03 7.86; -0.01 1.89 9.71; -3.16 4.98 11.61; -0.22 1.52 13.81; 1.26 4.41 6.00; -4.41 2.52 7.86; 1.25 4.40 9.74; -4.40 2.57 11.62; 1.21 4.19 13.47"}, "run_times": ["structure search with the learned potential PET-MAD and D3 (150 atoms): 574 s on 16 vCPUs (AMD EPYC).", "r²SCAN+rVV10 relaxation of the stack in our DFT code (150 atoms): 187 s on 32 vCPUs (AMD EPYC).", "r²SCAN+rVV10 gating of the stack with frozen ions in our DFT code (150 atoms): 575 s on 16 vCPUs (AMD EPYC).", "r²SCAN+rVV10 gating of the stack with relaxed ions in our DFT code (150 atoms): 1,082 s on 32 vCPUs (AMD EPYC).", "r²SCAN+rVV10 dielectric response of the bulk crystal in our DFT code (2 atoms): 11 s on 16 vCPUs (AMD EPYC)."]}